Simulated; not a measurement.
{"formula": "Na2TlNbBr8", "space_group": "P-1", "property": "orbital make-up of the electronic states", "method": {"name": "r²SCAN+rVV10, with Löwdin's projections of the states", "program": "our DFT code", "known_error": "In our tests on 61 crystals, our DFT code and VASP agreed within 0.05 eV on a centre and 1 point on a share nine times in ten, but another choice of orbitals often changes a share by 10 to 60% of itself, and typically moves a centre by 0.1 eV, or by 0.3 for an early metal's d and 0.7 for a metal's p."}, "notes": ["Our DFT code projects the states on free atoms' orbitals, made orthogonal by Löwdin's method, and our own script averages over energy, so counts and shares are approximate.", "A shell's centre is the mean energy of the middle 80% of its filled states, over all its element's atoms, and its marks are the means around their 10% and 90% points. Its count includes its share of the bonds, so a formally empty shell has one too.", "Energies are from the valence-band top, and states are counted down to −17 eV. A shell may have gaps between its marks, so its centre is a mean and needn't be a level. Weight in a distant band can pull a mark far out, and the centre too.", "The shares of the highest filled and the lowest empty state are means over any states that are degenerate with them. Those within 0.3 eV can differ, since a flatter band nearby can outweigh that state.", "The rest of the states lies in shells that aren't named, such as most elements' outer s, or in no orbital, as between the atoms. Most metals' empty p shells aren't projected on, so their neighbours' counts and shares take in part of that weight.", "These states are calculated without spin–orbit coupling, which would split Br 4p and Tl 6p."], "caution": "The crystal's structure or ground state is in some doubt; see the notes after the results.", "structure": {"cell": {"a": 6.296, "b": 6.896, "c": 9.099, "alpha": 90.95, "beta": 113.45, "gamma": 100.13}, "sites": [["Na", "2i", 0.1898, 0.5271, 0.8051], ["Tl", "1a", 0, 0, 0], ["Nb", "1b", 0, 0, 0.5], ["Br", "2i", 0.2203, 0.8482, 0.3643], ["Br", "2i", 0.3164, 0.9715, 0.7789], ["Br", "2i", 0.299, 0.4322, 0.1222], ["Br", "2i", 0.2222, 0.339, 0.4981]], "relaxed_in": "r²SCAN+rVV10", "starting_structure": "a calculated one from the Alexandria database"}, "values": {"filled_shells": {"Tl 6s": {"electrons_per_atom": 1.9, "centre_eV": -3.81, "lower_mark_eV": -5.1, "upper_mark_eV": -0.3}, "Tl 6p": {"electrons_per_atom": 0.9, "centre_eV": null, "lower_mark_eV": null, "upper_mark_eV": -1.1}, "Nb 4d": {"electrons_per_atom": 3.6, "centre_eV": null, "lower_mark_eV": null, "upper_mark_eV": -2.1}, "Br 4p": {"electrons_per_atom": 5.4, "centre_eV": -2.27, "lower_mark_eV": -4.2, "upper_mark_eV": -0.7}}, "shares_within_0.3_eV_of_the_valence_band_top_percent": {"Br 4p": 80, "Tl 6s": 15, "Nb 4d": 4, "the rest": 2}, "shares_within_0.3_eV_of_the_conduction_band_bottom_percent": {"Nb 4d": 68, "Br 4p": 27, "Tl 6p": 2, "the rest": 3}, "shares_of_the_highest_filled_state_percent": {"Br 4p": 82, "Tl 6s": 17, "the rest": 1}, "shares_of_the_lowest_empty_state_percent": {"Nb 4d": 73, "Br 4p": 21, "Tl 6p": 2, "the rest": 4}}, "ground_state": {"method": "r²SCAN+rVV10", "program": "our DFT code", "energy_above_hull_meV_per_atom": 78, "magnetic_order": "none"}, "notes_on_the_results": {"notes": ["Part of Tl 6p lies far down, among the s bands, which pull its lower mark down to −14.5 eV, and can pull its centre too, which comes out at −4.45 eV, so neither is given as a value.", "Part of Nb 4d lies far down, among the s bands, which pull its lower mark down to −9.8 eV, and can pull its centre too, which comes out at −3.96 eV, so neither is given as a value.", "The remaining notes are on the crystal's structure and ground state.", "The crystal's relaxation moved far from the starting structure.", "At its size, the gap in r²SCAN+rVV10 is typically 20 to 40% too narrow, by our tests, and can be under half the real one."]}, "run_times": {"this_property": ["Our DFT code, r²SCAN+rVV10 single point with density of states (12 atoms, 100 k-points, 560-point k-mesh for the density of states): 37 s on 16 vCPUs (AMD EPYC)."]}}